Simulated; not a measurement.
{"formula": "AuSn3Te4", "space_group": "R3m", "property": "electric field gradients and quadrupole couplings", "method": {"name": "r²SCAN+rVV10", "program": "dft", "known_error": "These runs use's own PAW data, which differ from the ground state's."}, "notes": ["The gradients are for atoms at rest. Vzz is the tensor's principal value of largest size. A coupling is the size of eQVzz/h, for the isotope's tabulated quadrupole moment Q (Stone, IAEA, INDC(NDS)-0833, 2021). A site's number counts its element's sites in the structure's order.", "Spin–orbit coupling is left out, which can move the gradients at and beside Au, Sn and Te. In our tests it moved some heavy elements' by next to nothing, and Bi's in Bi₂Se₃ by over half."], "structure": {"cell": {"a": 4.353, "c": 45.352}, "sites": [["Au", "3a", 0, 0, 0], ["Sn", "3a", 0, 0, 0.1807], ["Sn", "3a", 0, 0, 0.5988], ["Sn", "3a", 0, 0, 0.7612], ["Te", "3a", 0, 0, 0.059], ["Te", "3a", 0, 0, 0.3083], ["Te", "3a", 0, 0, 0.4769], ["Te", "3a", 0, 0, 0.8936]], "relaxed_in": "r²SCAN+rVV10", "starting_structure": "a calculated one from the Alexandria database"}, "values": {"sites": {"Au": {"Vzz_1e21_V_per_m2": -4.83, "asymmetry": 0.0, "Vzz_axis": "along c (towards a neighbouring Te)", "isotope": "197Au", "quadrupole_coupling_size_MHz": 63.8, "highest_NQR_line_MHz": 31.9}, "Sn1": {"Vzz_1e21_V_per_m2": -1.47, "asymmetry": 0.0}, "Sn2": {"Vzz_1e21_V_per_m2": 0.8, "asymmetry": 0.0}, "Sn3": {"Vzz_1e21_V_per_m2": -3.34, "asymmetry": 0.0}, "Te1": {"Vzz_1e21_V_per_m2": 12.2, "asymmetry": 0.0}, "Te2": {"Vzz_1e21_V_per_m2": -0.21, "asymmetry": 0.0}, "Te3": {"Vzz_1e21_V_per_m2": 5.5, "asymmetry": 0.0}, "Te4": {"Vzz_1e21_V_per_m2": 4.17, "asymmetry": 0.0}}}, "ground_state": {"method": "r²SCAN+rVV10", "program": "dft", "energy_above_hull_meV_per_atom": 47, "magnetic_order": "none"}, "notes_on_the_results": {"notes": ["By Löwdin's projections in the DFT code, Au's d orbitals hold 9.76 electrons, and dxy + dx²−y² − (dxz + dyz)/2 − dz² is +0.01, with z along the axis of Vzz. These counts move charge from anions to cations, so they compare only between sites with like neighbours, and to about 0.03 electron. A positive imbalance makes Vzz more positive, but uneven p orbitals, which aren't counted, often outweigh it.", "The gradient at Au is less sure than the known error says. Those of linear gold(I) were 11 to 38% too small, and those of square-planar gold(III) up to 1.9 mm/s off, most of all where the measured one is near zero.", "At Sn1, Sn2, Sn3, Te1, Te2, Te3 and Te4, a coarser mesh of k-points may change the gradient by up to a quarter, or by 0.04 × 10²¹ V/m² where it is small."]}, "run_times": {"this_property": ["r²SCAN+rVV10 single point with electric field gradients (8 atoms, 2,000 k-points): 1.8 min on 4 vCPUs (Intel Xeon).", "r²SCAN+rVV10 single point with electric field gradients on a coarser k-mesh as a check (8 atoms, 968 k-points): 2.0 min on 4 vCPUs (Intel Xeon).", "r²SCAN+rVV10 single point (8 atoms, 432 k-points): 46 s on 4 vCPUs (AMD EPYC).", "Together these used 18 vCPU-minutes."]}}